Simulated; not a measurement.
{"formula": "Mn2Pd8Sn", "space_group": "C2/m", "property": "Bader charges", "method": {"name": "r²SCAN, with Bader's analysis of the density", "program": "our DFT code", "known_error": "In our tests on over 100 crystals, our DFT code's and VASP's mean charges of an element differed by 0.01 e in the median, and by about 0.3 e at most, in perchlorates, where our DFT code's match a calculation with all the electrons."}, "notes": ["Sites are numbered by element in the order of the structure's list, and are given only where an element's atoms differ by 0.05 e or more.", "A Bader charge is not an oxidation state: in a salt it's usually smaller, and in an alloy it also counts how the atoms share the space.", "Our own script averages the atoms' charges, and gives any maximum of the density on a bond between two like atoms of a non-metal or metalloid to those atoms.", "Electrons between the atoms, as in an electride, count as an atom's unless the density has a maximum there.", "The values leave out spin–orbit coupling.", "The remaining notes are on the crystal's structure and ground state.", "r²SCAN can give a metal moments that are too large, or that the real one lacks, and can choose the wrong order."], "structure": {"cell": {"a": 14.046, "b": 4.032, "c": 6.168, "beta": 105.43}, "sites": [["Mn", "4i", 0.2764, 0, 0.3535], ["Pd", "4i", 0.0967, 0, 0.4616], ["Pd", "4i", 0.1808, 0, 0.9164], ["Pd", "4i", 0.3544, 0, 0.8008], ["Pd", "4i", 0.4564, 0, 0.2714], ["Sn", "2a", 0, 0, 0]], "relaxed_in": "r²SCAN", "starting_structure": "a calculated one from the Alexandria database"}, "values": {"mean_charges_e": {"Mn": 0.91, "Pd": -0.33, "Sn": 0.85}, "charges_of_unlike_sites_e": {"Pd1": -0.34, "Pd2": -0.34, "Pd3": -0.39, "Pd4": -0.26}, "mean_basin_volumes_Å3": {"Mn": 11.1, "Pd": 16.3, "Sn": 15.4}}, "ground_state": {"method": "r²SCAN", "program": "our DFT code", "energy_above_hull_meV_per_atom": 19, "magnetic_order": "antiferromagnetic"}, "run_times": {"this_property": ["Our DFT code, r²SCAN single point with Bader charges (11 atoms, 576 k-points, spin-polarised): 1.9 min on 16 vCPUs (AMD EPYC)."]}}